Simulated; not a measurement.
{"formula": "Sr2Cu(BO3)2", "space_group": "P2_1/c", "property": "surface energy and band edges", "of": {"face": "(0 0 1)", "termination": "half a plane of Cu, with O at 0.62 Å beneath it as cut"}, "method": {"name": "r²SCAN on a slab, with HSE06 for the band edges that are marked so", "program": "dft", "known_error": "Magnets with a gap are untested, and on ten faces of other crystals ionisation energies were on average 0.8 eV too low in r²SCAN and 0.4 eV off in HSE06, and up to 1.7 and 1.1 too low."}, "notes": ["The slab was started in the crystal's magnetic order, and no other was tried at the face.", "The band edges are the crystal's own, and leave out the face's states in the gap.", "The moments are sizes, for each element's outermost atoms, however deep those lie. Each is within a sphere whose radius is about 0.4 of its atom's shortest bond, so a change in that bond at the face changes the value by that alone.", "The cut leaves half of one plane on each side, and a face that ends in a whole plane can have very different values.", "The cut breaks 11.9 Sr–O (2.51 to 2.69 Å) and 4.0 Cu–O (1.93 to 1.95 Å) bonds per nm², for the two new faces together.", "The slab's atoms weren't shaken in DFT, so any distortion that orders the orbitals at the face may have been missed. In our tests with a U on six faces whose ions have a choice of orbitals, shaking lowered two surface energies, by 12 and 23%.", "The slab is bare and stoichiometric. A learned potential (PET-OMat) chose its cut and starting positions, from which r²SCAN relaxed it, with its middle held. A reconstruction may have been missed.", "The remaining notes are on the crystal's structure and ground state.", "r²SCAN can choose the wrong magnetic order, or give one to a crystal that really has none."], "caution": "Some of these results are doubtful; see the notes after them.", "values": {"surface_energy_J_per_m2": 0.88, "ionisation_energy_eV": 5.04, "electron_affinity_eV": 3.47, "ionisation_energy_hse06_eV": 6.19, "electron_affinity_hse06_eV": 2.43, "gap_at_face_eV": 0.4, "filled_surface_states_above_valence_top_eV": 0.22, "empty_surface_states_below_conduction_bottom_eV": 0.94, "tensile_surface_stress_averaged_over_directions_N_per_m": 0.6, "outer_atoms_move_out_from_slab_middle_A": {"Cu": -0.58}, "moment_within_spheres_of_topmost_atoms_μB": {"Cu": 0.0}, "their_moment_within_spheres_in_the_crystal_μB": {"Cu": 0.66}}, "structure": {"cell": {"a": 5.727, "b": 8.822, "c": 6.011, "beta": 116.65}, "sites": [["Sr", "4e", 0.3287, 0.1047, 0.6614], ["Cu", "2a", 0, 0, 0], ["B", "4e", 0.1971, 0.7481, 0.3396], ["O", "4e", 0.0353, 0.1864, 0.1853], ["O", "4e", 0.2058, 0.5941, 0.8186], ["O", "4e", 0.4116, 0.6632, 0.3846]], "relaxed_in": "r²SCAN", "starting_structure": "a measured one from the Crystallography Open Database", "slab": {"atoms": 132, "thickness_A": 16.1, "surface_cell": {"a": 8.82, "b": 11.45, "gamma": 90.0}}}, "ground_state": {"method": "r²SCAN", "program": "dft", "energy_above_hull_meV_per_atom": 0, "magnetic_order": "ferromagnetic", "kind_of_order_is_decided_in_this_method": false}, "notes_on_the_results": {"notes": ["Relaxing moves O atoms by up to 1.1 Å, so the values are of a face that has rearranged, and may no longer end as it was cut.", "Another cut of this face gives 0.79 J/m².", "The remaining notes are on the crystal's structure and ground state.", "The magnetic order is undecided, since the lowest states are too close to rank with confidence.", "The gap depends on the order: in r²SCAN and on the same k-points, another state, with opposed spins and no net moment, has a gap that is 0.13 eV wider.", "Without a U, the gap in r²SCAN of a compound with moments on an open d shell can be several times too narrow."]}, "run_times": {"this_property": ["The learned potential PET-OMat, first guess at the structure, which DFT may not use (22 atoms): 10 s on 4 vCPUs (AMD EPYC).", "The learned potential PET-OMat, screening and relaxations of candidate slabs, 4 runs: from 3.1 min (at most 96 atoms, 1 face) to 8.2 min (at most 96 atoms, 14 faces) on 16 vCPUs, summing to 22 min.", "r²SCAN relaxation in a fixed cell, 8 runs (spin-polarised, cell with vacuum): from 62 s (44 atoms, 6 k-points, 8 steps) to 4.1 min (132 atoms, 6 k-points, 11 steps) on 16 vCPUs (AMD EPYC), summing to 17 min.", "r²SCAN single point, 17 runs (spin-polarised): from 10 s (22 atoms, 60 k-points) to 3.8 min (132 atoms, 12 k-points, cell with vacuum) on 16 vCPUs (AMD EPYC), summing to 19 min.", "r²SCAN single point with band energies, 4 runs (spin-polarised, cell with vacuum): from 2.9 min (66 atoms, 20 k-points, bands at 22 k-points) to 7.2 min (132 atoms, 12 k-points, bands at 17 k-points) on 16 vCPUs (AMD EPYC), summing to 21 min.", "r²SCAN single point with band energies (22 atoms, 32 k-points, bands at 1 k-point, spin-polarised): 22 s on 4 vCPUs (AMD EPYC).", "HSE06 single point, 5 runs (spin-polarised): from 42 s (22 atoms, 32 k-points) to 6.1 min (88 atoms, 4 k-points, cell with vacuum) on 16 vCPUs (AMD EPYC), summing to 19 min.", "Together these used 26 vCPU-hours.", "These runs were for 4 cuts of its faces together."]}}